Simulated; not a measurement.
{"series": "Gases splitting across Si–N in amorphous SiOCN with 11% H", "what_changes": "the gas", "about": "These values are gathered from the members' own records, and the series may have further members that aren't given here. A pair of members is compared in the methods that have both. The methods disagree on it if two put it in opposite orders, each by more than any stated margin, and it's otherwise too close to tell if one is within that margin. Signs are counted likewise. A percentage is null where the mean size is within the margin. Agreement between methods doesn't show that they're right.", "quantities": [{"quantity": "the lowest top over the free gas, in eV", "methods_and_checks": ["Plane-wave PAW DFT in VASP 6.6.1, at Γ, in periodic amorphous cells with no surface, which a learned potential quenched or annealed and DFT relaxed. The learned potential PET-MAD searched the bonds, and r²SCAN+rVV10 repeated a few. The other methods are single points at its structures. A molecule H–Y splits across a bond M–X, to give M–Y and X–H. It reacts, with no second one to help it, and energies have no zero-point term. A top is a path's highest saddle, and its barrier counts from the lowest minimum found before it, inside the film. A lowest value is among the few bonds that DFT repeated, and a typical one is a mean over about three near the potential's median. Energies over the free gas include the strain of making room in a cell of fixed volume, which a surface would spare, and which can outweigh the bonds' own energies in a dense film or for a large molecule. At a metal, Y usually ends among several cations, of which M is only one and needn't be the nearest, so a film's different bonds can give much the same products. In a silicate X may have no second Si, so that the reaction there cuts no bridge between two Si. These reactions missed our thin check against measurements: the lowest energies of reaction were about 1.1 eV (530%) too low, the measured ones lay between our lowest and typical ones, and one of three orders was wrong. In small molecules all four functionals put such tops about 0.2 eV (15%) under CCSD(T)'s, so their agreement doesn't bound the error. A typical value is also unsure by about 0.2 eV (11 to 27%), from the choice of bonds. In films with a metal, a harder search moved values by up to 0.4 eV (about half their size), and a large molecule's typical ones by far more."], "members": [{"member": "H₂", "r²SCAN+rVV10": 1.77, "r²SCAN": 1.86, "rev-vdW-DF2": 1.76, "PBE0-D3(BJ)": 1.72}, {"member": "NH₃", "r²SCAN+rVV10": 0.35, "r²SCAN": 0.6, "rev-vdW-DF2": 0.48, "PBE0-D3(BJ)": 0.31}, {"member": "H₂O", "note": "M and X stay bonded.", "r²SCAN+rVV10": 0.11, "r²SCAN": 0.33, "rev-vdW-DF2": 0.21, "PBE0-D3(BJ)": 0.21}, {"member": "CH₃OH", "note": "M and X stay bonded.", "r²SCAN+rVV10": 0.04, "r²SCAN": 0.41, "rev-vdW-DF2": 0.05, "PBE0-D3(BJ)": 0.12}, {"member": "HF", "note": "Of the 6 bonds studied, the molecule splits at another bond first at 1.", "r²SCAN+rVV10": -0.15, "r²SCAN": 0.01, "rev-vdW-DF2": -0.09, "PBE0-D3(BJ)": 0.02}, {"member": "H₂S", "note": "M and X stay bonded.", "r²SCAN+rVV10": 0.14, "r²SCAN": 0.47, "rev-vdW-DF2": 0.13, "PBE0-D3(BJ)": 0.06}, {"member": "HCl", "note": "M and X stay bonded.", "r²SCAN+rVV10": -0.48, "r²SCAN": -0.22, "rev-vdW-DF2": -0.46, "PBE0-D3(BJ)": -0.49}, {"member": "HBr", "note": "M and X stay bonded.", "r²SCAN+rVV10": 0.05, "r²SCAN": 0.38, "rev-vdW-DF2": 0.11, "PBE0-D3(BJ)": -0.02}], "agreement": {"margin": 0.1, "all methods": {"on_each_member's_sign": {"agree": 4, "disagree": 0, "too_close_to_tell": 4}, "on_each_pair's_order": {"agree": 18, "disagree": 1, "too_close_to_tell": 9}}, "r²SCAN against r²SCAN+rVV10": {"on_each_member's_sign": {"agree": 5, "disagree": 0, "too_close_to_tell": 3}, "on_each_pair's_order": {"agree": 22, "disagree": 0, "too_close_to_tell": 6}, "mean_difference": 0.251, "mean_absolute_difference_as_percent_of_the_mean_size": 65.0, "mean_absolute_difference_in_changes_between_members_as_percent_of_their_mean_size": 16.9}, "rev-vdW-DF2 against r²SCAN+rVV10": {"on_each_member's_sign": {"agree": 5, "disagree": 0, "too_close_to_tell": 3}, "on_each_pair's_order": {"agree": 22, "disagree": 0, "too_close_to_tell": 6}, "mean_difference": 0.045, "mean_absolute_difference_as_percent_of_the_mean_size": 12.9, "mean_absolute_difference_in_changes_between_members_as_percent_of_their_mean_size": 9.2}, "PBE0-D3(BJ) against r²SCAN+rVV10": {"on_each_member's_sign": {"agree": 4, "disagree": 0, "too_close_to_tell": 4}, "on_each_pair's_order": {"agree": 18, "disagree": 0, "too_close_to_tell": 10}, "mean_difference": 0.0125, "mean_absolute_difference_as_percent_of_the_mean_size": 19.4, "mean_absolute_difference_in_changes_between_members_as_percent_of_their_mean_size": 16.2}}}, {"quantity": "the barrier at the bond with the lowest top, in eV", "methods_and_checks": ["Plane-wave PAW DFT in VASP 6.6.1, at Γ, in periodic amorphous cells with no surface, which a learned potential quenched or annealed and DFT relaxed. The learned potential PET-MAD searched the bonds, and r²SCAN+rVV10 repeated a few. The other methods are single points at its structures. A molecule H–Y splits across a bond M–X, to give M–Y and X–H. It reacts, with no second one to help it, and energies have no zero-point term. A top is a path's highest saddle, and its barrier counts from the lowest minimum found before it, inside the film. A lowest value is among the few bonds that DFT repeated, and a typical one is a mean over about three near the potential's median. Energies over the free gas include the strain of making room in a cell of fixed volume, which a surface would spare, and which can outweigh the bonds' own energies in a dense film or for a large molecule. At a metal, Y usually ends among several cations, of which M is only one and needn't be the nearest, so a film's different bonds can give much the same products. In a silicate X may have no second Si, so that the reaction there cuts no bridge between two Si. These reactions missed our thin check against measurements: the lowest energies of reaction were about 1.1 eV (530%) too low, the measured ones lay between our lowest and typical ones, and one of three orders was wrong. In small molecules all four functionals put such tops about 0.2 eV (15%) under CCSD(T)'s, so their agreement doesn't bound the error. A typical value is also unsure by about 0.2 eV (11 to 27%), from the choice of bonds. In films with a metal, a harder search moved values by up to 0.4 eV (about half their size), and a large molecule's typical ones by far more."], "members": [{"member": "H₂", "r²SCAN+rVV10": 1.89, "r²SCAN": 1.9, "rev-vdW-DF2": 1.9, "PBE0-D3(BJ)": 1.88}, {"member": "NH₃", "r²SCAN+rVV10": 0.94, "r²SCAN": 0.94, "rev-vdW-DF2": 1.0, "PBE0-D3(BJ)": 0.9}, {"member": "H₂O", "note": "M and X stay bonded.", "r²SCAN+rVV10": 0.91, "r²SCAN": 0.92, "rev-vdW-DF2": 0.94, "PBE0-D3(BJ)": 0.95}, {"member": "CH₃OH", "note": "M and X stay bonded.", "r²SCAN+rVV10": 1.03, "r²SCAN": 1.03, "rev-vdW-DF2": 0.97, "PBE0-D3(BJ)": 1.11}, {"member": "HF", "note": "Of the 6 bonds studied, the molecule splits at another bond first at 1.", "r²SCAN+rVV10": 0.68, "r²SCAN": 0.71, "rev-vdW-DF2": 0.66, "PBE0-D3(BJ)": 0.79}, {"member": "H₂S", "note": "M and X stay bonded.", "r²SCAN+rVV10": 0.68, "r²SCAN": 0.69, "rev-vdW-DF2": 0.65, "PBE0-D3(BJ)": 0.65}, {"member": "HCl", "note": "M and X stay bonded.", "r²SCAN+rVV10": 0.07, "r²SCAN": 0.07, "rev-vdW-DF2": 0.09, "PBE0-D3(BJ)": 0.08}, {"member": "HBr", "note": "M and X stay bonded.", "r²SCAN+rVV10": 0.6, "r²SCAN": 0.61, "rev-vdW-DF2": 0.65, "PBE0-D3(BJ)": 0.59}], "agreement": {"margin": 0.1, "all methods": {"on_each_member's_sign": {"agree": 7, "disagree": 0, "too_close_to_tell": 1}, "on_each_pair's_order": {"agree": 22, "disagree": 0, "too_close_to_tell": 6}}, "r²SCAN against r²SCAN+rVV10": {"on_each_member's_sign": {"agree": 7, "disagree": 0, "too_close_to_tell": 1}, "on_each_pair's_order": {"agree": 23, "disagree": 0, "too_close_to_tell": 5}, "mean_difference": 0.00875, "mean_absolute_difference_as_percent_of_the_mean_size": 1.0, "mean_absolute_difference_in_changes_between_members_as_percent_of_their_mean_size": 1.8}, "rev-vdW-DF2 against r²SCAN+rVV10": {"on_each_member's_sign": {"agree": 7, "disagree": 0, "too_close_to_tell": 1}, "on_each_pair's_order": {"agree": 22, "disagree": 0, "too_close_to_tell": 6}, "mean_difference": 0.0075, "mean_absolute_difference_as_percent_of_the_mean_size": 4.1, "mean_absolute_difference_in_changes_between_members_as_percent_of_their_mean_size": 8.8}, "PBE0-D3(BJ) against r²SCAN+rVV10": {"on_each_member's_sign": {"agree": 7, "disagree": 0, "too_close_to_tell": 1}, "on_each_pair's_order": {"agree": 23, "disagree": 0, "too_close_to_tell": 5}, "mean_difference": 0.0188, "mean_absolute_difference_as_percent_of_the_mean_size": 4.9, "mean_absolute_difference_in_changes_between_members_as_percent_of_their_mean_size": 11.1}}}, {"quantity": "the lowest energy of reaction, in eV", "methods_and_checks": ["Plane-wave PAW DFT in VASP 6.6.1, at Γ, in periodic amorphous cells with no surface, which a learned potential quenched or annealed and DFT relaxed. The learned potential PET-MAD searched the bonds, and r²SCAN+rVV10 repeated a few. The other methods are single points at its structures. A molecule H–Y splits across a bond M–X, to give M–Y and X–H. It reacts, with no second one to help it, and energies have no zero-point term. A top is a path's highest saddle, and its barrier counts from the lowest minimum found before it, inside the film. A lowest value is among the few bonds that DFT repeated, and a typical one is a mean over about three near the potential's median. Energies over the free gas include the strain of making room in a cell of fixed volume, which a surface would spare, and which can outweigh the bonds' own energies in a dense film or for a large molecule. At a metal, Y usually ends among several cations, of which M is only one and needn't be the nearest, so a film's different bonds can give much the same products. In a silicate X may have no second Si, so that the reaction there cuts no bridge between two Si. These reactions missed our thin check against measurements: the lowest energies of reaction were about 1.1 eV (530%) too low, the measured ones lay between our lowest and typical ones, and one of three orders was wrong. In small molecules all four functionals put such tops about 0.2 eV (15%) under CCSD(T)'s, so their agreement doesn't bound the error. A typical value is also unsure by about 0.2 eV (11 to 27%), from the choice of bonds. In films with a metal, a harder search moved values by up to 0.4 eV (about half their size), and a large molecule's typical ones by far more."], "members": [{"member": "H₂", "r²SCAN+rVV10": -0.27, "r²SCAN": -0.17, "rev-vdW-DF2": -0.13, "PBE0-D3(BJ)": -0.31}, {"member": "NH₃", "r²SCAN+rVV10": -1.08, "r²SCAN": -0.83, "rev-vdW-DF2": -0.86, "PBE0-D3(BJ)": -1.03}, {"member": "H₂O", "r²SCAN+rVV10": -1.59, "r²SCAN": -1.4, "rev-vdW-DF2": -1.33, "PBE0-D3(BJ)": -1.47}, {"member": "CH₃OH", "r²SCAN+rVV10": -1.5, "r²SCAN": -1.11, "rev-vdW-DF2": -1.23, "PBE0-D3(BJ)": -1.39}, {"member": "HF", "r²SCAN+rVV10": -1.75, "r²SCAN": -1.61, "rev-vdW-DF2": -1.43, "PBE0-D3(BJ)": -1.58}, {"member": "H₂S", "r²SCAN+rVV10": -0.75, "r²SCAN": -0.4, "rev-vdW-DF2": -0.58, "PBE0-D3(BJ)": -0.81}, {"member": "HCl", "r²SCAN+rVV10": -1.14, "r²SCAN": -0.85, "rev-vdW-DF2": -0.91, "PBE0-D3(BJ)": -1.12}, {"member": "HBr", "r²SCAN+rVV10": -1.01, "r²SCAN": -0.7, "rev-vdW-DF2": -0.99, "PBE0-D3(BJ)": -1.05}], "agreement": {"margin": 0.1, "all methods": {"on_each_member's_sign": {"agree": 8, "disagree": 0}, "on_each_pair's_order": {"agree": 23, "disagree": 1, "too_close_to_tell": 4}}, "r²SCAN against r²SCAN+rVV10": {"on_each_member's_sign": {"agree": 8, "disagree": 0}, "on_each_pair's_order": {"agree": 25, "disagree": 0, "too_close_to_tell": 3}, "mean_difference": 0.253, "mean_absolute_difference_as_percent_of_the_mean_size": 22.2, "mean_absolute_difference_in_changes_between_members_as_percent_of_their_mean_size": 21.6}, "rev-vdW-DF2 against r²SCAN+rVV10": {"on_each_member's_sign": {"agree": 8, "disagree": 0}, "on_each_pair's_order": {"agree": 23, "disagree": 0, "too_close_to_tell": 5}, "mean_difference": 0.204, "mean_absolute_difference_as_percent_of_the_mean_size": 17.9, "mean_absolute_difference_in_changes_between_members_as_percent_of_their_mean_size": 18.8}, "PBE0-D3(BJ) against r²SCAN+rVV10": {"on_each_member's_sign": {"agree": 8, "disagree": 0}, "on_each_pair's_order": {"agree": 24, "disagree": 0, "too_close_to_tell": 4}, "mean_difference": 0.0412, "mean_absolute_difference_as_percent_of_the_mean_size": 6.7, "mean_absolute_difference_in_changes_between_members_as_percent_of_their_mean_size": 18.0}}}, {"quantity": "a typical top over the free gas, in eV", "methods_and_checks": ["Plane-wave PAW DFT in VASP 6.6.1, at Γ, in periodic amorphous cells with no surface, which a learned potential quenched or annealed and DFT relaxed. The learned potential PET-MAD searched the bonds, and r²SCAN+rVV10 repeated a few. The other methods are single points at its structures. A molecule H–Y splits across a bond M–X, to give M–Y and X–H. It reacts, with no second one to help it, and energies have no zero-point term. A top is a path's highest saddle, and its barrier counts from the lowest minimum found before it, inside the film. A lowest value is among the few bonds that DFT repeated, and a typical one is a mean over about three near the potential's median. Energies over the free gas include the strain of making room in a cell of fixed volume, which a surface would spare, and which can outweigh the bonds' own energies in a dense film or for a large molecule. At a metal, Y usually ends among several cations, of which M is only one and needn't be the nearest, so a film's different bonds can give much the same products. In a silicate X may have no second Si, so that the reaction there cuts no bridge between two Si. These reactions missed our thin check against measurements: the lowest energies of reaction were about 1.1 eV (530%) too low, the measured ones lay between our lowest and typical ones, and one of three orders was wrong. In small molecules all four functionals put such tops about 0.2 eV (15%) under CCSD(T)'s, so their agreement doesn't bound the error. A typical value is also unsure by about 0.2 eV (11 to 27%), from the choice of bonds. In films with a metal, a harder search moved values by up to 0.4 eV (about half their size), and a large molecule's typical ones by far more."], "members": [{"member": "H₂", "note": "It's over 3 bonds. M and X stay bonded at 3 of them. A doubt at one of them: The path's own end is only 0.12 eV under its top, so the way on to the products' lowest form may pass higher.", "r²SCAN+rVV10": 2.62, "r²SCAN": 2.72, "rev-vdW-DF2": 2.57, "PBE0-D3(BJ)": 2.51}, {"member": "NH₃", "note": "It's over 3 bonds. M and X stay bonded at 1 of them. A doubt at one of them: The path's own end is only 0.07 eV under its top, so the way on to the products' lowest form may pass higher.", "r²SCAN+rVV10": 2.77, "r²SCAN": 3.05, "rev-vdW-DF2": 2.72, "PBE0-D3(BJ)": 2.72}, {"member": "H₂O", "note": "It's over 3 bonds. M and X stay bonded at 2 of them. A doubt at one of them: With the gas taken from the path's start, the film relaxes to a form 0.10 eV over its first, so energies over the bare film may be too high by as much, and the barrier off by as much. A doubt at one of them: The path's own end is only 0.18 eV under its top, so the way on to the products' lowest form may pass higher.", "r²SCAN+rVV10": 1.39, "r²SCAN": 1.61, "rev-vdW-DF2": 1.39, "PBE0-D3(BJ)": 1.5}, {"member": "CH₃OH", "note": "It's over 3 bonds. M and X stay bonded at 2 of them. A doubt at one of them: The path's own end is only 0.16 eV under its top, so the way on to the products' lowest form may pass higher.", "r²SCAN+rVV10": 2.07, "r²SCAN": 2.49, "rev-vdW-DF2": 2.17, "PBE0-D3(BJ)": 2.08}, {"member": "HF", "note": "It's over 2 bonds. Of the 3 typical bonds studied, the molecule splits at another bond first at 1. M and X stay bonded at 2 of them.", "r²SCAN+rVV10": 1.09, "r²SCAN": 1.29, "rev-vdW-DF2": 1.05, "PBE0-D3(BJ)": 1.3}, {"member": "H₂S", "note": "It's over 3 bonds. M and X stay bonded at 1 of them.", "r²SCAN+rVV10": 2.13, "r²SCAN": 2.5, "rev-vdW-DF2": 2.09, "PBE0-D3(BJ)": 2.04}, {"member": "HCl", "note": "It's over 3 bonds. The potential found a path of this reaction's own at only 11 of 24 random bonds. M and X stay bonded at 2 of them.", "r²SCAN+rVV10": 1.41, "r²SCAN": 1.74, "rev-vdW-DF2": 1.44, "PBE0-D3(BJ)": 1.46}, {"member": "HBr", "note": "It's over 3 bonds. The potential found a path of this reaction's own at only 9 of 24 random bonds. M and X stay bonded at 2 of them.", "r²SCAN+rVV10": 1.67, "r²SCAN": 2.03, "rev-vdW-DF2": 1.66, "PBE0-D3(BJ)": 1.61}], "agreement": {"margin": 0.1, "all methods": {"on_each_member's_sign": {"agree": 8, "disagree": 0}, "on_each_pair's_order": {"agree": 26, "disagree": 0, "too_close_to_tell": 2}}, "r²SCAN against r²SCAN+rVV10": {"on_each_member's_sign": {"agree": 8, "disagree": 0}, "on_each_pair's_order": {"agree": 26, "disagree": 0, "too_close_to_tell": 2}, "mean_difference": 0.285, "mean_absolute_difference_as_percent_of_the_mean_size": 15.0, "mean_absolute_difference_in_changes_between_members_as_percent_of_their_mean_size": 17.4}, "rev-vdW-DF2 against r²SCAN+rVV10": {"on_each_member's_sign": {"agree": 8, "disagree": 0}, "on_each_pair's_order": {"agree": 26, "disagree": 0, "too_close_to_tell": 2}, "mean_difference": -0.0075, "mean_absolute_difference_as_percent_of_the_mean_size": 2.1, "mean_absolute_difference_in_changes_between_members_as_percent_of_their_mean_size": 7.8}, "PBE0-D3(BJ) against r²SCAN+rVV10": {"on_each_member's_sign": {"agree": 8, "disagree": 0}, "on_each_pair's_order": {"agree": 26, "disagree": 0, "too_close_to_tell": 2}, "mean_difference": 0.00875, "mean_absolute_difference_as_percent_of_the_mean_size": 4.6, "mean_absolute_difference_in_changes_between_members_as_percent_of_their_mean_size": 17.7}}}, {"quantity": "a typical barrier, in eV", "methods_and_checks": ["Plane-wave PAW DFT in VASP 6.6.1, at Γ, in periodic amorphous cells with no surface, which a learned potential quenched or annealed and DFT relaxed. The learned potential PET-MAD searched the bonds, and r²SCAN+rVV10 repeated a few. The other methods are single points at its structures. A molecule H–Y splits across a bond M–X, to give M–Y and X–H. It reacts, with no second one to help it, and energies have no zero-point term. A top is a path's highest saddle, and its barrier counts from the lowest minimum found before it, inside the film. A lowest value is among the few bonds that DFT repeated, and a typical one is a mean over about three near the potential's median. Energies over the free gas include the strain of making room in a cell of fixed volume, which a surface would spare, and which can outweigh the bonds' own energies in a dense film or for a large molecule. At a metal, Y usually ends among several cations, of which M is only one and needn't be the nearest, so a film's different bonds can give much the same products. In a silicate X may have no second Si, so that the reaction there cuts no bridge between two Si. These reactions missed our thin check against measurements: the lowest energies of reaction were about 1.1 eV (530%) too low, the measured ones lay between our lowest and typical ones, and one of three orders was wrong. In small molecules all four functionals put such tops about 0.2 eV (15%) under CCSD(T)'s, so their agreement doesn't bound the error. A typical value is also unsure by about 0.2 eV (11 to 27%), from the choice of bonds. In films with a metal, a harder search moved values by up to 0.4 eV (about half their size), and a large molecule's typical ones by far more."], "members": [{"member": "H₂", "note": "It's over 3 bonds. M and X stay bonded at 3 of them. A doubt at one of them: The path's own end is only 0.12 eV under its top, so the way on to the products' lowest form may pass higher.", "r²SCAN+rVV10": 2.17, "r²SCAN": 2.17, "rev-vdW-DF2": 2.11, "PBE0-D3(BJ)": 2.12}, {"member": "NH₃", "note": "It's over 3 bonds. M and X stay bonded at 1 of them. A doubt at one of them: The path's own end is only 0.07 eV under its top, so the way on to the products' lowest form may pass higher.", "r²SCAN+rVV10": 2.66, "r²SCAN": 2.69, "rev-vdW-DF2": 2.6, "PBE0-D3(BJ)": 2.64}, {"member": "H₂O", "note": "It's over 3 bonds. M and X stay bonded at 2 of them. A doubt at one of them: With the gas taken from the path's start, the film relaxes to a form 0.10 eV over its first, so energies over the bare film may be too high by as much, and the barrier off by as much. A doubt at one of them: The path's own end is only 0.18 eV under its top, so the way on to the products' lowest form may pass higher.", "r²SCAN+rVV10": 1.94, "r²SCAN": 1.96, "rev-vdW-DF2": 1.85, "PBE0-D3(BJ)": 1.97}, {"member": "CH₃OH", "note": "It's over 3 bonds. M and X stay bonded at 2 of them. A doubt at one of them: The path's own end is only 0.16 eV under its top, so the way on to the products' lowest form may pass higher.", "r²SCAN+rVV10": 2.74, "r²SCAN": 2.77, "rev-vdW-DF2": 2.73, "PBE0-D3(BJ)": 2.71}, {"member": "HF", "note": "It's over 2 bonds. Of the 3 typical bonds studied, the molecule splits at another bond first at 1. M and X stay bonded at 2 of them.", "r²SCAN+rVV10": 1.65, "r²SCAN": 1.67, "rev-vdW-DF2": 1.5, "PBE0-D3(BJ)": 1.72}, {"member": "H₂S", "note": "It's over 3 bonds. M and X stay bonded at 1 of them.", "r²SCAN+rVV10": 2.61, "r²SCAN": 2.66, "rev-vdW-DF2": 2.54, "PBE0-D3(BJ)": 2.57}, {"member": "HCl", "note": "It's over 3 bonds. The potential found a path of this reaction's own at only 11 of 24 random bonds. M and X stay bonded at 2 of them.", "r²SCAN+rVV10": 1.44, "r²SCAN": 1.46, "rev-vdW-DF2": 1.4, "PBE0-D3(BJ)": 1.47}, {"member": "HBr", "note": "It's over 3 bonds. The potential found a path of this reaction's own at only 9 of 24 random bonds. M and X stay bonded at 2 of them.", "r²SCAN+rVV10": 2.18, "r²SCAN": 2.22, "rev-vdW-DF2": 2.14, "PBE0-D3(BJ)": 2.16}], "agreement": {"margin": 0.1, "all methods": {"on_each_member's_sign": {"agree": 8, "disagree": 0}, "on_each_pair's_order": {"agree": 24, "disagree": 0, "too_close_to_tell": 4}}, "r²SCAN against r²SCAN+rVV10": {"on_each_member's_sign": {"agree": 8, "disagree": 0}, "on_each_pair's_order": {"agree": 25, "disagree": 0, "too_close_to_tell": 3}, "mean_difference": 0.0262, "mean_absolute_difference_as_percent_of_the_mean_size": 1.2, "mean_absolute_difference_in_changes_between_members_as_percent_of_their_mean_size": 3.0}, "rev-vdW-DF2 against r²SCAN+rVV10": {"on_each_member's_sign": {"agree": 8, "disagree": 0}, "on_each_pair's_order": {"agree": 24, "disagree": 0, "too_close_to_tell": 4}, "mean_difference": -0.065, "mean_absolute_difference_as_percent_of_the_mean_size": 3.0, "mean_absolute_difference_in_changes_between_members_as_percent_of_their_mean_size": 8.2}, "PBE0-D3(BJ) against r²SCAN+rVV10": {"on_each_member's_sign": {"agree": 8, "disagree": 0}, "on_each_pair's_order": {"agree": 25, "disagree": 0, "too_close_to_tell": 3}, "mean_difference": -0.00375, "mean_absolute_difference_as_percent_of_the_mean_size": 1.7, "mean_absolute_difference_in_changes_between_members_as_percent_of_their_mean_size": 8.5}}}, {"quantity": "a typical energy of reaction, in eV", "methods_and_checks": ["Plane-wave PAW DFT in VASP 6.6.1, at Γ, in periodic amorphous cells with no surface, which a learned potential quenched or annealed and DFT relaxed. The learned potential PET-MAD searched the bonds, and r²SCAN+rVV10 repeated a few. The other methods are single points at its structures. A molecule H–Y splits across a bond M–X, to give M–Y and X–H. It reacts, with no second one to help it, and energies have no zero-point term. A top is a path's highest saddle, and its barrier counts from the lowest minimum found before it, inside the film. A lowest value is among the few bonds that DFT repeated, and a typical one is a mean over about three near the potential's median. Energies over the free gas include the strain of making room in a cell of fixed volume, which a surface would spare, and which can outweigh the bonds' own energies in a dense film or for a large molecule. At a metal, Y usually ends among several cations, of which M is only one and needn't be the nearest, so a film's different bonds can give much the same products. In a silicate X may have no second Si, so that the reaction there cuts no bridge between two Si. These reactions missed our thin check against measurements: the lowest energies of reaction were about 1.1 eV (530%) too low, the measured ones lay between our lowest and typical ones, and one of three orders was wrong. In small molecules all four functionals put such tops about 0.2 eV (15%) under CCSD(T)'s, so their agreement doesn't bound the error. A typical value is also unsure by about 0.2 eV (11 to 27%), from the choice of bonds. In films with a metal, a harder search moved values by up to 0.4 eV (about half their size), and a large molecule's typical ones by far more."], "members": [{"member": "H₂", "note": "It's over 3 bonds. M and X stay bonded at 3 of them.", "r²SCAN+rVV10": 1.74, "r²SCAN": 1.84, "rev-vdW-DF2": 1.71, "PBE0-D3(BJ)": 1.59}, {"member": "NH₃", "note": "It's over 3 bonds. M and X stay bonded at 1 of them.", "r²SCAN+rVV10": 1.43, "r²SCAN": 1.71, "rev-vdW-DF2": 1.5, "PBE0-D3(BJ)": 1.38}, {"member": "H₂O", "note": "It's over 3 bonds. M and X stay bonded at 2 of them. A doubt at one of them: With the gas taken from the path's start, the film relaxes to a form 0.10 eV over its first, so energies over the bare film may be too high by as much, and the barrier off by as much.", "r²SCAN+rVV10": 0.72, "r²SCAN": 0.93, "rev-vdW-DF2": 0.8, "PBE0-D3(BJ)": 0.8}, {"member": "CH₃OH", "note": "It's over 3 bonds. M and X stay bonded at 2 of them.", "r²SCAN+rVV10": 1.16, "r²SCAN": 1.57, "rev-vdW-DF2": 1.28, "PBE0-D3(BJ)": 1.2}, {"member": "HF", "note": "It's over 3 bonds. M and X stay bonded at 3 of them.", "r²SCAN+rVV10": 0.41, "r²SCAN": 0.6, "rev-vdW-DF2": 0.47, "PBE0-D3(BJ)": 0.6}, {"member": "H₂S", "note": "It's over 3 bonds. M and X stay bonded at 1 of them.", "r²SCAN+rVV10": 1.5, "r²SCAN": 1.86, "rev-vdW-DF2": 1.48, "PBE0-D3(BJ)": 1.34}, {"member": "HCl", "note": "It's over 3 bonds. The potential found a path of this reaction's own at only 11 of 24 random bonds. M and X stay bonded at 2 of them.", "r²SCAN+rVV10": 0.93, "r²SCAN": 1.24, "rev-vdW-DF2": 0.96, "PBE0-D3(BJ)": 0.91}, {"member": "HBr", "note": "It's over 3 bonds. The potential found a path of this reaction's own at only 9 of 24 random bonds. M and X stay bonded at 2 of them.", "r²SCAN+rVV10": 0.77, "r²SCAN": 1.1, "rev-vdW-DF2": 0.78, "PBE0-D3(BJ)": 0.68}], "agreement": {"margin": 0.1, "all methods": {"on_each_member's_sign": {"agree": 8, "disagree": 0}, "on_each_pair's_order": {"agree": 24, "disagree": 1, "too_close_to_tell": 3}}, "r²SCAN against r²SCAN+rVV10": {"on_each_member's_sign": {"agree": 8, "disagree": 0}, "on_each_pair's_order": {"agree": 25, "disagree": 0, "too_close_to_tell": 3}, "mean_difference": 0.274, "mean_absolute_difference_as_percent_of_the_mean_size": 25.3, "mean_absolute_difference_in_changes_between_members_as_percent_of_their_mean_size": 22.1}, "rev-vdW-DF2 against r²SCAN+rVV10": {"on_each_member's_sign": {"agree": 8, "disagree": 0}, "on_each_pair's_order": {"agree": 26, "disagree": 0, "too_close_to_tell": 2}, "mean_difference": 0.04, "mean_absolute_difference_as_percent_of_the_mean_size": 4.8, "mean_absolute_difference_in_changes_between_members_as_percent_of_their_mean_size": 11.4}, "PBE0-D3(BJ) against r²SCAN+rVV10": {"on_each_member's_sign": {"agree": 8, "disagree": 0}, "on_each_pair's_order": {"agree": 25, "disagree": 0, "too_close_to_tell": 3}, "mean_difference": -0.02, "mean_absolute_difference_as_percent_of_the_mean_size": 9.0, "mean_absolute_difference_in_changes_between_members_as_percent_of_their_mean_size": 26.1}}}]}